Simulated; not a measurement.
{"formula": "K3Re2OBr10", "space_group": "I422", "property": "effective masses", "method": {"name": "r²SCAN+rVV10 without spin–orbit coupling or phonons, as the bare bands' conductivity masses, averaged over each edge's carriers at 300 K", "program": "The DFT code and BoltzTraP2 26.3.1"}, "notes": ["A carrier's mass is the harmonic mean over directions.", "The distance to the next band is the least at one k-point, among the states within 0.1 eV of the edge.", "The masses are averaged over magnetic domains.", "Spin–orbit coupling on its heavy atoms can change the masses markedly.", "The moments are held in their order, which a real crystal may have lost at 300 K. Another order, even of nearly the same energy, can halve or double a heavy mass.", "Values are capped at 50 mₑ. A heavier mass is only rough, and the interpolation's noise can make it far too light.", "The remaining notes are on the crystal's structure and ground state.", "Without a U, the gap in r²SCAN+rVV10 of a compound with moments on an open d shell can be several times too narrow.", "The magnetic orders were compared without spin–orbit coupling, which is strong on Re, and can change which is lowest.", "r²SCAN+rVV10 can choose the wrong magnetic order, or give one to a crystal that really has none."], "caution": "Some of these results are doubtful; see the notes after them.", "structure": {"cell": {"a": 7.127, "c": 18.44}, "sites": [["K", "2a", 0, 0, 0], ["K", "4d", 0, 0.5, 0.25], ["Re", "4e", 0, 0, 0.4015], ["O", "2b", 0, 0, 0.5], ["Br", "4e", 0, 0, 0.2621], ["Br", "16k", 0.1822, 0.3005, 0.396]], "relaxed_in": "r²SCAN+rVV10", "starting_structure": "a calculated one, made by putting other elements into a structure from the Materials Project or the Crystallography Open Database and relaxing it with the learned potential PET-OMat"}, "values": {"electron_mass_mₑ": 12, "electron_masses_by_direction_mₑ": {"in the ab plane": 33, "along c": 5.1}, "electron_density_of_states_mass_mₑ": 8.1, "effective_density_of_conduction_states_at_300_K_per_cm3": 5.8e+20, "distance_to_the_next_conduction_band_of_its_spin_eV": 0.3, "hole_mass_mₑ": 16, "hole_masses_by_direction_mₑ": {"in the ab plane": "over 50", "along c": 7.0}, "hole_density_of_states_mass_mₑ": 7.8, "effective_density_of_valence_states_at_300_K_per_cm3": 5.4e+20, "distance_to_the_next_valence_band_of_its_spin_eV": 0.39}, "ground_state": {"method": "r²SCAN+rVV10", "program": "dft", "energy_above_hull_meV_per_atom": 42, "magnetic_order": "antiferromagnetic", "kind_of_order_is_decided_in_this_method": false}, "notes_on_the_results": {"notes": ["Holes: 51 mₑ in the ab plane and 6.95 along c, with a harmonic mean of 16.4. Their density-of-states mass, with all bands and valleys, is 7.75 mₑ. At the edge's own wavevector, the next band of its spin lies 0.42 eV lower. Among the states within 0.1 eV of the edge, that vertical distance falls to about 0.39 eV.", "The gap of these bands, 0.33 eV, is well under HSE06's, 1.26, so their edges may be other states than the real ones, or have other shapes.", "The magnetic cell is twice as large as the crystal's primitive cell. That folds the bands, so the next band can be the same one, brought from another wavevector.", "The remaining notes are on the crystal's structure and ground state.", "The crystal's relaxation began in space group I4/mmm with 16 atoms in the primitive cell, and didn't keep that symmetry.", "The magnetic order is undecided, since the states that were compared may fill their orbitals differently.", "Against the structure on which the magnetic orders were first compared, the lowest one's relaxation strains the crystal by up to 4.0% and shifts atoms by up to 0.63 Å."], "on_the_method": {"known_error": "We have no test on magnets or on bands as narrow as its electrons' and holes', whose masses depend strongly on the functional, and whose real carriers often hop as small polarons."}}, "run_times": {"this_property": ["r²SCAN+rVV10 single point with band energies, 4 runs (32 atoms, 64 k-points, spin-polarised): from 2.9 min (bands at 22 k-points) to 11 min (bands at 320 k-points) on 16 vCPUs (Intel Xeon), summing to 36 min.", "BoltzTraP2, band interpolation and Boltzmann transport (32 atoms, 10 bands, 139 irreducible k-points): 2 s on 4 vCPUs (Intel Xeon).", "Together these used 9.5 vCPU-hours."]}}